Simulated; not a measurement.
{"formula": "NdPt2", "space_group": "Fd-3m", "property": "relaxed structure and ground state", "method": {"name": "revPBE", "program": "our DFT code", "in_general": "The crystal is relaxed with density functional theory in our DFT code, a plane-wave PAW code, using revPBE, a GGA functional, with spin. DFT starts from a learned potential's guess (PET-MAD or PET-OMat) where that lies near the starting structure, and from the starting structure too where the guess goes far. A few collinear magnetic orders are tried wherever a moment survives, and the relaxation keeps the starting symmetry unless such an order lowers it. All this is at 0 K, for perfectly ordered crystals, without zero-point energy, spin–orbit coupling, a Hubbard U or long-range dispersion forces.", "caveats": ["Holding 4f in the core can leave false steps in formation energy against La and Lu, which keep it in the valence. We haven't measured them in revPBE. A frozen 4f shell overstates the lanthanides' contraction. In our r²SCAN tests against measured cells, insulators' volumes were typically 2% too large with Pr or Nd and 1 to 2% too small with Dy to Tm, against 0.5% too large with Y, La or Lu.", "Our PAW files hold the 4f electrons of Nd in the core, as those of a trivalent ion, so its 4f moments and levels are left out unless a method treats that shell by name."]}, "notes": ["Nd is calculated as trivalent, with its 4f electrons held in the core, so their moment and levels are left out. Its PAW file is pslibrary's, regenerated by Quantum ESPRESSO 7.5's atomic code with an added f projector that was set by agreement with VASP.", "Holding 4f in the core can leave false steps in formation energy against La and Lu, which keep it in the valence. We haven't measured them in revPBE. A frozen 4f shell overstates the lanthanides' contraction. In our r²SCAN tests against measured cells, insulators' volumes were typically 2% too large with Pr or Nd and 1 to 2% too small with Dy to Tm, against 0.5% too large with Y, La or Lu."], "values": {"volume_Å3_per_atom": 20.12, "density_g_per_cm3": 14.7, "formation_energy_eV_per_atom": -1.028, "band_gap_eV": 0.0, "magnetic_order_without_4f_moments": "none"}, "structure": {"origin_choice": 2, "cell": {"a": 7.845}, "sites": [["Nd", "8a", 0.125, 0.125, 0.125], ["Pt", "16d", 0.5, 0.5, 0.5]], "relaxed_in": "revPBE", "starting_structure": "a measured one from the Crystallography Open Database", "before_relaxation": {"space_group": "Fd-3m", "origin_choice": 2, "cell": {"a": 7.694}, "sites": [["Nd", "8a", 0.125, 0.125, 0.125], ["Pt", "16d", 0.5, 0.5, 0.5]]}}, "measured": ["Measured at an unlisted temperature: a = 7.694 Å (Compton and Matthias, Acta Crystallographica 12, 651, 1959; COD 2310887). The relaxed volume is 6.0% larger."], "notes_on_the_results": {"notes": ["Relaxed NdPt₂: space group Fd-3m, 6 atoms in the primitive cell, 20.12 Å³ per atom, 14.70 g/cm³", "Neighbours: Nd has 12 Pt at 3.25 Å and 4 Nd at 3.40 Å. Pt has 6 Pt at 2.77 Å and 6 Nd at 3.25 Å [icosahedron].", "Formation energy: −1.028 eV per atom, from double hcp Nd (space group P6_3/mmc) and fcc Pt (space group Fm-3m).", "Magnetism: no moments. No lower state came from starting with parallel spins. Nd's 4f moment is left out, since its 4f electrons are held in the core.", "Band gap (revPBE): none, so it is a metal. The density of states at the Fermi level, averaged over about 0.1 eV, is 0.32 per eV per atom."]}, "run_times": {"this_calculation": ["The learned potential PET-OMat, first guess at the structure, which DFT may not use (6 atoms): 8 s on 4 vCPUs (Intel Xeon).", "Our DFT code, revPBE single point, 5 runs (6 atoms): from 2 s (7×7×7 k-mesh, light settings) to 5 s (7×7×7 k-mesh, spin-polarised, light settings) on 4 vCPUs (AMD EPYC), summing to 17 s.", "Our DFT code, revPBE relaxation (6 atoms, 7×7×7 k-mesh, 6 steps): 10 s on 4 vCPUs (AMD EPYC).", "Our DFT code, revPBE single point with band energies (6 atoms, 7×7×7 k-mesh, bands at 72 k-points): 5 s on 4 vCPUs (AMD EPYC).", "Together these used 2.7 vCPU-minutes."]}}